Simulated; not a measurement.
{"step": "AlH(CH3)2F* → Al(CH3)2F* + H*", "face": "Al₃Ti(110)", "about": "Part of a network of reactions for the thermal atomic layer deposition of Al3Ti on itself. The slab was cut from the crystal at rev-vdW-DF2's lattice (a = 3.833, c = 8.610 Å), and is 8.1 Å thick, with its lowest 57% of atoms held and Al outermost. In rev-vdW-DF2 it had the lowest surface energy of 23 endings of 9 low-index faces that aren't polar, each in its smallest cell, at chemical potentials midway between those of the film's equilibria with its two neighbouring solids. In rev-vdW-DF2's tests of this slab with Cl, CO and an adatom, a finer k-mesh than the energies' moved an energy of adsorption by up to 0.03 eV (1.9%), a wider cell (where the site was the same) by 0.007 eV (0.5%), and more held layers by 0.07 eV (4.5%), where the percentages are of those energies' mean size.", "method": "Plane-wave PAW DFT in our DFT code. rev-vdW-DF2 made the structures and vibrations, from starts that learned potentials proposed, and r²SCAN+rVV10, optB88-vdW and RPBE are single points on those structures. optB88-vdW is close kin to rev-vdW-DF2, so their agreement shows little, and RPBE has no dispersion, so it binds large fragments too weakly. A star marks what is adsorbed. Each fragment is alone in its cell on a clean face, where a film that grows is crowded and rough. Energies are electronic, with no zero-point energy unless they say so. The slab is Al66Ti18, with its lowest 48 atoms held, in a cell of 1.40 nm² by 25 Å, with a dipole correction. Its k-mesh is 2×2 shifted for structures and 3×3 shifted for energies, which are extrapolated from a Gaussian smearing of 0.2 eV. Each energy had a search for lower electronic states. rev-vdW-DF2's also tested for a magnet, and the other methods have spin only where it found one. Wavenumbers are with the slab held still, so by the reduced mass the stretch of a bond to one of its atoms is too low, by up to about half where that atom is much the lighter. Reactants and products are each at their lowest found, and apart, from runs that aren't among those timed here. Atoms count as bonded within 1.22 times the sum of their covalent radii plus 0.1 Å, and hollows of different stacking aren't told apart.", "search": "The learned potential PET-MAD began 18 scans and 40 guesses with the bonds half made, and refined the lowest, which it also tried at 24 other places. Another learned potential climbed from 32 copies of the lowest tops. DFT tried 3 of the lowest paths, and a lower one may exist. Moves between sites and conformers are taken to be faster than the step. One calculator jumped between all these structures, which is the likely cause of any warning on its trajectory's energy.", "known_errors": ["Against 15 barriers of small molecules on Ru, Rh, Ir and NiAl, derived from measurements (three are those of functionals that match molecular beams, one of them RPBE), the mean absolute error was 0.41 eV (46% of the mean size) in rev-vdW-DF2, 0.50 (55%) in r²SCAN+rVV10, 0.35 (39%) in optB88-vdW and 0.16 (18%) in RPBE. On average rev-vdW-DF2 put the 7 from the gas 0.56 eV (77%) too low, the 5 splittings on the surface 0.29 eV (31%) too low and the 3 recombinations 0.28 eV (22%) too high. In rev-vdW-DF2, 29 differences between them of over 0.2 eV (0.87 on average) were 58% off, and 86% had the right sign. So rev-vdW-DF2 missed our pass mark (0.2 eV and 25%, with differences under 50% off and 85% right in sign). RPBE met it. Trends between faces are barely tested. No measured case had a halogen, a precursor or a large ligand, or was on Mo or a silicide.", "In all 26 whole reactions that were checked against tabulated enthalpies (of metal halides, carbonyls and RuO₄), all four methods put the way from the gaseous precursor to the film too far uphill, by a mean 1.6 to 1.9 eV a molecule (47% to 57% of the mean size). Their spread doesn't show this error, and how it's shared among the steps is unknown.", "A random 162 steps were searched again on PET-MAD alone, about three times as hard and from another seed. In rev-vdW-DF2 its top was over 0.1 eV lower (about 14% of a typical barrier) in 24, and that much higher in 11. Only 10 of the lower ones were converged saddles that lead to the products, and those were at most 0.5 eV lower.", "As a test of the program alone, VASP made r²SCAN+rVV10 single points on the same structures for 1099 steps of smaller fragments without spin. Its barriers differed from our DFT code's by a mean 0.004 eV (0.6% of their mean size), and by at most 0.03."], "outcome": "The top is a saddle that was converged on DFT's forces, with a negative curvature along its mode. DFT relaxations from its two sides gave the structures before and after it. Those could stop at 0.05 eV/Å, so either may be a shelf and no true minimum.", "top_above_the_reactants_eV": {"rev-vdW-DF2": 0.07, "r²SCAN+rVV10": -0.04, "optB88-vdW": 0.24, "RPBE": 0.4, "range": "0.44 eV, 235% of their mean size (0.28 eV without RPBE)"}, "reaction_energy_eV": {"rev-vdW-DF2": -0.05, "r²SCAN+rVV10": -0.15, "optB88-vdW": 0.12, "RPBE": 0.25, "range": "0.40 eV, 281% of their mean size (0.27 eV without RPBE)", "signs": "differ"}, "rates": {"about": "By transition-state theory, at kT/h over the highest in free energy of the top and the two sides, with no tunnelling, diffusion or count of equivalent paths. Where two fragments meet, a constant is per site, and is to be multiplied by both coverages. The adsorbate's atoms vibrate harmonically on a rigid slab, with imaginary modes and those under 50 cm⁻¹ raised to that, which understates the entropy of what is loosely bound.", "°C": [200, 300, 400], "forward": {"rev-vdW-DF2_zero_point_change_to_the_top_eV": -0.06, "rev-vdW-DF2_prefactor_over_the_top_at_300_°C_per_s": "4.5e+11", "log10_rate_constant_per_s": {"rev-vdW-DF2": [11.6, 11.6, 11.6], "r²SCAN+rVV10": [12.7, 12.6, 12.5], "optB88-vdW": [9.7, 10.1, 10.3], "RPBE": [8.0, 8.7, 9.2], "range": [4.7, 3.9, 3.3], "range_without_RPBE": [3.0, 2.5, 2.2]}}, "backward": {"rev-vdW-DF2_zero_point_change_to_the_top_eV": -0.02, "rev-vdW-DF2_prefactor_over_the_top_at_300_°C_per_s": "2.9e+12", "log10_rate_constant_per_s": {"rev-vdW-DF2": [11.4, 11.6, 11.8], "r²SCAN+rVV10": [11.5, 11.7, 11.8], "optB88-vdW": [11.3, 11.6, 11.7], "RPBE": [11.1, 11.3, 11.5], "range": [0.4, 0.4, 0.3], "range_without_RPBE": [0.2, 0.1, 0.1]}}}, "in_rev-vdW-DF2": {"apart": {"AlH(CH3)2F*": "F to 1 Al; H to 1 Al", "Al(CH3)2F*": "Al to 4 Al and 1 Ti; C to 1 Al; F to 1 Al", "H*": "H to 2 Al and 1 Ti"}, "along_the_path": {"before": {"eV_against_the_top_on_the_structures_mesh": -0.06, "parting_Al1–H11_Å": 1.9, "bonded": "Al to 2 Al and 1 Ti; F to 1 Al; H to 1 Al and 1 Ti"}, "top": {"eV_against_the_top_on_the_structures_mesh": 0.0, "parting_Al1–H11_Å": 2.06, "bonded": "Al to 3 Al and 1 Ti; C to 1 Al; F to 1 Al; H to 1 Al and 1 Ti"}, "after": {"eV_against_the_top_on_the_structures_mesh": -0.01, "parting_Al1–H11_Å": 2.32, "bonded": "Al to 3 Al and 1 Ti; C to 1 Al; F to 1 Al; H to 2 Al and 1 Ti"}}, "at_the_top": {"bonds_to_the_slab_Å": {"Al1–Al(s)": [2.64, 3.0, 3.06], "Al1–Ti(s)": [2.84], "C6–Al(s)": [2.27], "F10–Al(s)": [1.91], "H11–Ti(s)": [1.85], "H11–Al(s)": [1.86]}, "own_bonds_Å": {"Al1–C2": 1.97, "Al1–C6": 2.16, "Al1–F10": 1.86}, "bader_charge_e": -1.6, "bader_charges_e": {"Al1": 1.84, "C2": -0.7, "C6": -0.89, "F10": -0.97}, "work_function_eV": {"clean": 4.3, "with_it": 4.22}, "d_band_centre_of_the_bonded_atoms_when_clean_eV": 1.23, "largest_move_of_a_slab_atom_Å": 0.15, "wavenumbers_cm-1": "178i 77 93 95 112 144 154 170 191 224 246 330 402 439 529 598 630 644 671 824 1184 1194 1333 1385 1386 1397 1403 2896 2915 2954 2982 2986 3000", "structure_Å": "Al1 0.00 0.00 1.56; C2 -1.44 0.04 2.91; H3 -2.36 0.54 2.56; H4 -1.74 -0.97 3.23; H5 -1.10 0.58 3.81; C6 1.40 -1.44 2.35; H7 0.88 -1.18 3.29; H8 1.46 -2.54 2.41; H9 2.42 -1.05 2.43; F10 0.98 1.55 1.85; H11 -1.39 0.64 0.18; Ti(s) -0.31 0.21 -1.26; Al(s) -1.65 -2.00 -0.06; Al(s) 1.16 2.37 0.13; Al(s) 1.14 -1.91 0.14; Al(s) -1.62 2.46 -0.09"}}, "notes": ["In r²SCAN+rVV10 the top lies below the reactants or the products, so the barrier is only the rise to the higher of those."], "run_times": ["a search for a fragment's poses with the learned potential PET-MAD (95 atoms): 751 s on 16 vCPUs (Intel Xeon).", "a search for a step's saddles with the learned potential PET-MAD (95 atoms): 916 s on 16 vCPUs (AMD EPYC).", "rev-vdW-DF2 search for a saddle and its ends in our DFT code, with the learned potential PET-MAD choosing the steps, 2 runs (95 atoms): 318 to 601 s each on 16 vCPUs (AMD EPYC).", "rev-vdW-DF2 relaxation of a slab in our DFT code (84 atoms): 22 s on 16 vCPUs (AMD EPYC).", "rev-vdW-DF2 single point on a slab in our DFT code, with a search for lower electronic states, 3 runs (84 to 95 atoms): 16 to 235 s each on 16 vCPUs (AMD EPYC).", "r²SCAN+rVV10 single point on a slab in our DFT code, with a search for lower electronic states, 2 runs (84 to 95 atoms): 87 to 300 s each on 16 vCPUs (AMD EPYC).", "optB88-vdW single point on a slab in our DFT code, with a search for lower electronic states, 2 runs (84 to 95 atoms): 23 to 50 s each on 16 vCPUs (AMD EPYC).", "RPBE single point on a slab in our DFT code, with a search for lower electronic states, 2 runs (84 to 95 atoms): 21 to 43 s each on 16 vCPUs (AMD EPYC).", "searches for saddles and their ends with a learned potential, and not DFT (95 atoms): 9 s on one shared H100.", "rev-vdW-DF2 force constants of an adsorbate by finite differences in our DFT code, 2 runs (95 atoms): 851 to 963 s each on 16 vCPUs (AMD EPYC, Intel Xeon)."]}